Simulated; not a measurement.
{"series": "H₂O splitting across Si–C in amorphous films", "what_changes": "the film", "about": "These values are gathered from the members' own records, and the series may have further members that aren't given here. A pair of members is compared in the methods that have both. The methods disagree on it if two put it in opposite orders, each by more than any stated margin, and it's otherwise too close to tell if one is within that margin. Signs are counted likewise. A percentage is null where the mean size is within the margin. Agreement between methods doesn't show that they're right.", "quantities": [{"quantity": "the lowest top over the free gas, in eV", "methods_and_checks": ["Plane-wave PAW DFT in VASP 6.6.1, at Γ, in periodic amorphous cells with no surface, which a learned potential quenched or annealed and DFT relaxed. The learned potential PET-MAD searched the bonds, and r²SCAN+rVV10 repeated a few. The other methods are single points at its structures. A molecule H–Y splits across a bond M–X, to give M–Y and X–H. It reacts, with no second one to help it, and energies have no zero-point term. A top is a path's highest saddle, and its barrier counts from the lowest minimum found before it, inside the film. A lowest value is among the few bonds that DFT repeated, and a typical one is a mean over about three near the potential's median. Energies over the free gas include the strain of making room in a cell of fixed volume, which a surface would spare, and which can outweigh the bonds' own energies in a dense film or for a large molecule. At a metal, Y usually ends among several cations, of which M is only one and needn't be the nearest, so a film's different bonds can give much the same products. In a silicate X may have no second Si, so that the reaction there cuts no bridge between two Si. These reactions missed our thin check against measurements: the lowest energies of reaction were about 1.1 eV (530%) too low, the measured ones lay between our lowest and typical ones, and one of three orders was wrong. In small molecules all four functionals put such tops about 0.2 eV (15%) under CCSD(T)'s, so their agreement doesn't bound the error. A typical value is also unsure by about 0.2 eV (11 to 27%), from the choice of bonds. In films with a metal, a harder search moved values by up to 0.4 eV (about half their size), and a large molecule's typical ones by far more."], "members": [{"member": "amorphous SiBCN with 8% H", "note": "Of the 6 bonds studied, the molecule splits at another bond first at 1. The path's stretches weren't all joined by saddles' own descents, so it may have a further hump.", "r²SCAN+rVV10": -0.36, "r²SCAN": -0.16, "rev-vdW-DF2": -0.12, "PBE0-D3(BJ)": -0.4}, {"member": "amorphous SiOCN with 11% H", "r²SCAN+rVV10": 0.39, "r²SCAN": 0.6, "rev-vdW-DF2": 0.7, "PBE0-D3(BJ)": 0.41}, {"member": "amorphous silicon oxycarbide with 9% C and no H", "r²SCAN+rVV10": 0.3, "r²SCAN": 0.52, "rev-vdW-DF2": 0.41, "PBE0-D3(BJ)": 0.4}, {"member": "hydrogenated amorphous silicon carbide (SiC:H) with 42% H", "r²SCAN+rVV10": 0.98, "r²SCAN": 1.2, "rev-vdW-DF2": 1.1, "PBE0-D3(BJ)": 1.0}, {"member": "hydrogenated amorphous silicon carbonitride (SiCN:H) with 21% H", "r²SCAN+rVV10": 0.12, "r²SCAN": 0.35, "rev-vdW-DF2": 0.27, "PBE0-D3(BJ)": 0.06}, {"member": "hydrogenated amorphous silicon carbonitride (SiCN:H) with 39% H", "r²SCAN+rVV10": 0.51, "r²SCAN": 0.69, "rev-vdW-DF2": 0.63, "PBE0-D3(BJ)": 0.59}, {"member": "organosilicate glass (SiCOH) with CH₂ as a quarter of its bridges", "r²SCAN+rVV10": 1.47, "r²SCAN": 1.65, "rev-vdW-DF2": 1.53, "PBE0-D3(BJ)": 1.59}], "agreement": {"margin": 0.1, "all methods": {"on_each_member's_sign": {"agree": 6, "disagree": 0, "too_close_to_tell": 1}, "on_each_pair's_order": {"agree": 19, "disagree": 0, "too_close_to_tell": 2}}, "r²SCAN against r²SCAN+rVV10": {"on_each_member's_sign": {"agree": 7, "disagree": 0}, "on_each_pair's_order": {"agree": 19, "disagree": 0, "too_close_to_tell": 2}, "mean_difference": 0.206, "mean_absolute_difference_as_percent_of_the_mean_size": 34.9, "mean_absolute_difference_in_changes_between_members_as_percent_of_their_mean_size": 3.4}, "rev-vdW-DF2 against r²SCAN+rVV10": {"on_each_member's_sign": {"agree": 7, "disagree": 0}, "on_each_pair's_order": {"agree": 19, "disagree": 0, "too_close_to_tell": 2}, "mean_difference": 0.159, "mean_absolute_difference_as_percent_of_the_mean_size": 26.9, "mean_absolute_difference_in_changes_between_members_as_percent_of_their_mean_size": 14.0}, "PBE0-D3(BJ) against r²SCAN+rVV10": {"on_each_member's_sign": {"agree": 6, "disagree": 0, "too_close_to_tell": 1}, "on_each_pair's_order": {"agree": 20, "disagree": 0, "too_close_to_tell": 1}, "mean_difference": 0.0343, "mean_absolute_difference_as_percent_of_the_mean_size": 10.7, "mean_absolute_difference_in_changes_between_members_as_percent_of_their_mean_size": 11.9}}}, {"quantity": "the barrier at the bond with the lowest top, in eV", "methods_and_checks": ["Plane-wave PAW DFT in VASP 6.6.1, at Γ, in periodic amorphous cells with no surface, which a learned potential quenched or annealed and DFT relaxed. The learned potential PET-MAD searched the bonds, and r²SCAN+rVV10 repeated a few. The other methods are single points at its structures. A molecule H–Y splits across a bond M–X, to give M–Y and X–H. It reacts, with no second one to help it, and energies have no zero-point term. A top is a path's highest saddle, and its barrier counts from the lowest minimum found before it, inside the film. A lowest value is among the few bonds that DFT repeated, and a typical one is a mean over about three near the potential's median. Energies over the free gas include the strain of making room in a cell of fixed volume, which a surface would spare, and which can outweigh the bonds' own energies in a dense film or for a large molecule. At a metal, Y usually ends among several cations, of which M is only one and needn't be the nearest, so a film's different bonds can give much the same products. In a silicate X may have no second Si, so that the reaction there cuts no bridge between two Si. These reactions missed our thin check against measurements: the lowest energies of reaction were about 1.1 eV (530%) too low, the measured ones lay between our lowest and typical ones, and one of three orders was wrong. In small molecules all four functionals put such tops about 0.2 eV (15%) under CCSD(T)'s, so their agreement doesn't bound the error. A typical value is also unsure by about 0.2 eV (11 to 27%), from the choice of bonds. In films with a metal, a harder search moved values by up to 0.4 eV (about half their size), and a large molecule's typical ones by far more."], "members": [{"member": "amorphous SiBCN with 8% H", "note": "Of the 6 bonds studied, the molecule splits at another bond first at 1. The path's stretches weren't all joined by saddles' own descents, so it may have a further hump.", "r²SCAN+rVV10": 0.52, "r²SCAN": 0.5, "rev-vdW-DF2": 0.64, "PBE0-D3(BJ)": 0.42}, {"member": "amorphous SiOCN with 11% H", "r²SCAN+rVV10": 1.2, "r²SCAN": 1.2, "rev-vdW-DF2": 1.43, "PBE0-D3(BJ)": 1.16}, {"member": "amorphous silicon oxycarbide with 9% C and no H", "r²SCAN+rVV10": 0.74, "r²SCAN": 0.77, "rev-vdW-DF2": 0.8, "PBE0-D3(BJ)": 0.76}, {"member": "hydrogenated amorphous silicon carbide (SiC:H) with 42% H", "r²SCAN+rVV10": 0.96, "r²SCAN": 0.99, "rev-vdW-DF2": 0.97, "PBE0-D3(BJ)": 0.97}, {"member": "hydrogenated amorphous silicon carbonitride (SiCN:H) with 21% H", "r²SCAN+rVV10": 0.69, "r²SCAN": 0.66, "rev-vdW-DF2": 0.76, "PBE0-D3(BJ)": 0.58}, {"member": "hydrogenated amorphous silicon carbonitride (SiCN:H) with 39% H", "r²SCAN+rVV10": 0.93, "r²SCAN": 0.96, "rev-vdW-DF2": 1.02, "PBE0-D3(BJ)": 0.98}, {"member": "organosilicate glass (SiCOH) with CH₂ as a quarter of its bridges", "r²SCAN+rVV10": 1.99, "r²SCAN": 2.02, "rev-vdW-DF2": 2.03, "PBE0-D3(BJ)": 2.1}], "agreement": {"margin": 0.1, "all methods": {"on_each_member's_sign": {"agree": 7, "disagree": 0}, "on_each_pair's_order": {"agree": 19, "disagree": 0, "too_close_to_tell": 2}}, "r²SCAN against r²SCAN+rVV10": {"on_each_member's_sign": {"agree": 7, "disagree": 0}, "on_each_pair's_order": {"agree": 19, "disagree": 0, "too_close_to_tell": 2}, "mean_difference": 0.01, "mean_absolute_difference_as_percent_of_the_mean_size": 2.4, "mean_absolute_difference_in_changes_between_members_as_percent_of_their_mean_size": 5.5}, "rev-vdW-DF2 against r²SCAN+rVV10": {"on_each_member's_sign": {"agree": 7, "disagree": 0}, "on_each_pair's_order": {"agree": 19, "disagree": 0, "too_close_to_tell": 2}, "mean_difference": 0.0886, "mean_absolute_difference_as_percent_of_the_mean_size": 8.8, "mean_absolute_difference_in_changes_between_members_as_percent_of_their_mean_size": 15.0}, "PBE0-D3(BJ) against r²SCAN+rVV10": {"on_each_member's_sign": {"agree": 7, "disagree": 0}, "on_each_pair's_order": {"agree": 19, "disagree": 0, "too_close_to_tell": 2}, "mean_difference": -0.00857, "mean_absolute_difference_as_percent_of_the_mean_size": 6.3, "mean_absolute_difference_in_changes_between_members_as_percent_of_their_mean_size": 18.1}}}, {"quantity": "the lowest energy of reaction, in eV", "methods_and_checks": ["Plane-wave PAW DFT in VASP 6.6.1, at Γ, in periodic amorphous cells with no surface, which a learned potential quenched or annealed and DFT relaxed. The learned potential PET-MAD searched the bonds, and r²SCAN+rVV10 repeated a few. The other methods are single points at its structures. A molecule H–Y splits across a bond M–X, to give M–Y and X–H. It reacts, with no second one to help it, and energies have no zero-point term. A top is a path's highest saddle, and its barrier counts from the lowest minimum found before it, inside the film. A lowest value is among the few bonds that DFT repeated, and a typical one is a mean over about three near the potential's median. Energies over the free gas include the strain of making room in a cell of fixed volume, which a surface would spare, and which can outweigh the bonds' own energies in a dense film or for a large molecule. At a metal, Y usually ends among several cations, of which M is only one and needn't be the nearest, so a film's different bonds can give much the same products. In a silicate X may have no second Si, so that the reaction there cuts no bridge between two Si. These reactions missed our thin check against measurements: the lowest energies of reaction were about 1.1 eV (530%) too low, the measured ones lay between our lowest and typical ones, and one of three orders was wrong. In small molecules all four functionals put such tops about 0.2 eV (15%) under CCSD(T)'s, so their agreement doesn't bound the error. A typical value is also unsure by about 0.2 eV (11 to 27%), from the choice of bonds. In films with a metal, a harder search moved values by up to 0.4 eV (about half their size), and a large molecule's typical ones by far more."], "members": [{"member": "amorphous SiBCN with 8% H", "r²SCAN+rVV10": -1.57, "r²SCAN": -1.38, "rev-vdW-DF2": -1.38, "PBE0-D3(BJ)": -1.45}, {"member": "amorphous SiOCN with 11% H", "r²SCAN+rVV10": -3.13, "r²SCAN": -2.96, "rev-vdW-DF2": -2.58, "PBE0-D3(BJ)": -3.19}, {"member": "amorphous silicon oxycarbide with 9% C and no H", "r²SCAN+rVV10": -2.11, "r²SCAN": -1.92, "rev-vdW-DF2": -1.7, "PBE0-D3(BJ)": -2.01}, {"member": "hydrogenated amorphous silicon carbide (SiC:H) with 42% H", "r²SCAN+rVV10": -1.7, "r²SCAN": -1.51, "rev-vdW-DF2": -1.47, "PBE0-D3(BJ)": -1.56}, {"member": "hydrogenated amorphous silicon carbonitride (SiCN:H) with 21% H", "r²SCAN+rVV10": -1.85, "r²SCAN": -1.61, "rev-vdW-DF2": -1.62, "PBE0-D3(BJ)": -1.75}, {"member": "hydrogenated amorphous silicon carbonitride (SiCN:H) with 39% H", "r²SCAN+rVV10": -2.16, "r²SCAN": -2.01, "rev-vdW-DF2": -1.97, "PBE0-D3(BJ)": -2.03}, {"member": "organosilicate glass (SiCOH) with CH₂ as a quarter of its bridges", "r²SCAN+rVV10": -1.22, "r²SCAN": -1.07, "rev-vdW-DF2": -1.05, "PBE0-D3(BJ)": -1.15}], "agreement": {"margin": 0.1, "all methods": {"on_each_member's_sign": {"agree": 7, "disagree": 0}, "on_each_pair's_order": {"agree": 17, "disagree": 0, "too_close_to_tell": 4}}, "r²SCAN against r²SCAN+rVV10": {"on_each_member's_sign": {"agree": 7, "disagree": 0}, "on_each_pair's_order": {"agree": 19, "disagree": 0, "too_close_to_tell": 2}, "mean_difference": 0.183, "mean_absolute_difference_as_percent_of_the_mean_size": 9.3, "mean_absolute_difference_in_changes_between_members_as_percent_of_their_mean_size": 5.1}, "rev-vdW-DF2 against r²SCAN+rVV10": {"on_each_member's_sign": {"agree": 7, "disagree": 0}, "on_each_pair's_order": {"agree": 18, "disagree": 0, "too_close_to_tell": 3}, "mean_difference": 0.281, "mean_absolute_difference_as_percent_of_the_mean_size": 14.3, "mean_absolute_difference_in_changes_between_members_as_percent_of_their_mean_size": 22.1}, "PBE0-D3(BJ) against r²SCAN+rVV10": {"on_each_member's_sign": {"agree": 7, "disagree": 0}, "on_each_pair's_order": {"agree": 20, "disagree": 0, "too_close_to_tell": 1}, "mean_difference": 0.0857, "mean_absolute_difference_as_percent_of_the_mean_size": 5.2, "mean_absolute_difference_in_changes_between_members_as_percent_of_their_mean_size": 10.1}}}, {"quantity": "a typical top over the free gas, in eV", "methods_and_checks": ["Plane-wave PAW DFT in VASP 6.6.1, at Γ, in periodic amorphous cells with no surface, which a learned potential quenched or annealed and DFT relaxed. The learned potential PET-MAD searched the bonds, and r²SCAN+rVV10 repeated a few. The other methods are single points at its structures. A molecule H–Y splits across a bond M–X, to give M–Y and X–H. It reacts, with no second one to help it, and energies have no zero-point term. A top is a path's highest saddle, and its barrier counts from the lowest minimum found before it, inside the film. A lowest value is among the few bonds that DFT repeated, and a typical one is a mean over about three near the potential's median. Energies over the free gas include the strain of making room in a cell of fixed volume, which a surface would spare, and which can outweigh the bonds' own energies in a dense film or for a large molecule. At a metal, Y usually ends among several cations, of which M is only one and needn't be the nearest, so a film's different bonds can give much the same products. In a silicate X may have no second Si, so that the reaction there cuts no bridge between two Si. These reactions missed our thin check against measurements: the lowest energies of reaction were about 1.1 eV (530%) too low, the measured ones lay between our lowest and typical ones, and one of three orders was wrong. In small molecules all four functionals put such tops about 0.2 eV (15%) under CCSD(T)'s, so their agreement doesn't bound the error. A typical value is also unsure by about 0.2 eV (11 to 27%), from the choice of bonds. In films with a metal, a harder search moved values by up to 0.4 eV (about half their size), and a large molecule's typical ones by far more."], "members": [{"member": "amorphous SiBCN with 8% H", "note": "It's over 3 bonds. The potential found a path of this reaction's own at only 4 of 24 random bonds. M and X stay bonded at 2 of them.", "r²SCAN+rVV10": 2.82, "r²SCAN": 3.06, "rev-vdW-DF2": 2.81, "PBE0-D3(BJ)": 2.79}, {"member": "amorphous SiOCN with 11% H", "note": "It's over 3 bonds.", "r²SCAN+rVV10": 1.6, "r²SCAN": 1.81, "rev-vdW-DF2": 1.68, "PBE0-D3(BJ)": 1.7}, {"member": "amorphous silicon oxycarbide with 9% C and no H", "note": "It's over 3 bonds.", "r²SCAN+rVV10": 2.34, "r²SCAN": 2.58, "rev-vdW-DF2": 2.42, "PBE0-D3(BJ)": 2.51}, {"member": "hydrogenated amorphous silicon carbide (SiC:H) with 42% H", "note": "It's over 3 bonds.", "r²SCAN+rVV10": 2.54, "r²SCAN": 2.77, "rev-vdW-DF2": 2.53, "PBE0-D3(BJ)": 2.67}, {"member": "hydrogenated amorphous silicon carbonitride (SiCN:H) with 21% H", "note": "It's over 3 bonds. The potential found a path of this reaction's own at only 9 of 24 random bonds.", "r²SCAN+rVV10": 1.6, "r²SCAN": 1.83, "rev-vdW-DF2": 1.7, "PBE0-D3(BJ)": 1.57}, {"member": "hydrogenated amorphous silicon carbonitride (SiCN:H) with 39% H", "note": "It's over 3 bonds.", "r²SCAN+rVV10": 2.27, "r²SCAN": 2.49, "rev-vdW-DF2": 2.28, "PBE0-D3(BJ)": 2.39}, {"member": "organosilicate glass (SiCOH) with CH₂ as a quarter of its bridges", "note": "It's over 3 bonds.", "r²SCAN+rVV10": 1.87, "r²SCAN": 2.06, "rev-vdW-DF2": 1.87, "PBE0-D3(BJ)": 2.01}], "agreement": {"margin": 0.1, "all methods": {"on_each_member's_sign": {"agree": 7, "disagree": 0}, "on_each_pair's_order": {"agree": 19, "disagree": 0, "too_close_to_tell": 2}}, "r²SCAN against r²SCAN+rVV10": {"on_each_member's_sign": {"agree": 7, "disagree": 0}, "on_each_pair's_order": {"agree": 19, "disagree": 0, "too_close_to_tell": 2}, "mean_difference": 0.223, "mean_absolute_difference_as_percent_of_the_mean_size": 10.4, "mean_absolute_difference_in_changes_between_members_as_percent_of_their_mean_size": 3.7}, "rev-vdW-DF2 against r²SCAN+rVV10": {"on_each_member's_sign": {"agree": 7, "disagree": 0}, "on_each_pair's_order": {"agree": 19, "disagree": 0, "too_close_to_tell": 2}, "mean_difference": 0.0357, "mean_absolute_difference_as_percent_of_the_mean_size": 1.9, "mean_absolute_difference_in_changes_between_members_as_percent_of_their_mean_size": 9.8}, "PBE0-D3(BJ) against r²SCAN+rVV10": {"on_each_member's_sign": {"agree": 7, "disagree": 0}, "on_each_pair's_order": {"agree": 19, "disagree": 0, "too_close_to_tell": 2}, "mean_difference": 0.0857, "mean_absolute_difference_as_percent_of_the_mean_size": 4.8, "mean_absolute_difference_in_changes_between_members_as_percent_of_their_mean_size": 16.1}}}, {"quantity": "a typical barrier, in eV", "methods_and_checks": ["Plane-wave PAW DFT in VASP 6.6.1, at Γ, in periodic amorphous cells with no surface, which a learned potential quenched or annealed and DFT relaxed. The learned potential PET-MAD searched the bonds, and r²SCAN+rVV10 repeated a few. The other methods are single points at its structures. A molecule H–Y splits across a bond M–X, to give M–Y and X–H. It reacts, with no second one to help it, and energies have no zero-point term. A top is a path's highest saddle, and its barrier counts from the lowest minimum found before it, inside the film. A lowest value is among the few bonds that DFT repeated, and a typical one is a mean over about three near the potential's median. Energies over the free gas include the strain of making room in a cell of fixed volume, which a surface would spare, and which can outweigh the bonds' own energies in a dense film or for a large molecule. At a metal, Y usually ends among several cations, of which M is only one and needn't be the nearest, so a film's different bonds can give much the same products. In a silicate X may have no second Si, so that the reaction there cuts no bridge between two Si. These reactions missed our thin check against measurements: the lowest energies of reaction were about 1.1 eV (530%) too low, the measured ones lay between our lowest and typical ones, and one of three orders was wrong. In small molecules all four functionals put such tops about 0.2 eV (15%) under CCSD(T)'s, so their agreement doesn't bound the error. A typical value is also unsure by about 0.2 eV (11 to 27%), from the choice of bonds. In films with a metal, a harder search moved values by up to 0.4 eV (about half their size), and a large molecule's typical ones by far more."], "members": [{"member": "amorphous SiBCN with 8% H", "note": "It's over 3 bonds. The potential found a path of this reaction's own at only 4 of 24 random bonds. M and X stay bonded at 2 of them.", "r²SCAN+rVV10": 1.89, "r²SCAN": 1.91, "rev-vdW-DF2": 1.82, "PBE0-D3(BJ)": 1.87}, {"member": "amorphous SiOCN with 11% H", "note": "It's over 3 bonds.", "r²SCAN+rVV10": 2.16, "r²SCAN": 2.16, "rev-vdW-DF2": 2.14, "PBE0-D3(BJ)": 2.17}, {"member": "amorphous silicon oxycarbide with 9% C and no H", "note": "It's over 3 bonds.", "r²SCAN+rVV10": 2.41, "r²SCAN": 2.41, "rev-vdW-DF2": 2.31, "PBE0-D3(BJ)": 2.43}, {"member": "hydrogenated amorphous silicon carbide (SiC:H) with 42% H", "note": "It's over 3 bonds.", "r²SCAN+rVV10": 2.88, "r²SCAN": 2.9, "rev-vdW-DF2": 2.76, "PBE0-D3(BJ)": 2.93}, {"member": "hydrogenated amorphous silicon carbonitride (SiCN:H) with 21% H", "note": "It's over 3 bonds. The potential found a path of this reaction's own at only 9 of 24 random bonds.", "r²SCAN+rVV10": 1.5, "r²SCAN": 1.49, "rev-vdW-DF2": 1.52, "PBE0-D3(BJ)": 1.47}, {"member": "hydrogenated amorphous silicon carbonitride (SiCN:H) with 39% H", "note": "It's over 3 bonds.", "r²SCAN+rVV10": 2.65, "r²SCAN": 2.67, "rev-vdW-DF2": 2.59, "PBE0-D3(BJ)": 2.72}, {"member": "organosilicate glass (SiCOH) with CH₂ as a quarter of its bridges", "note": "It's over 3 bonds.", "r²SCAN+rVV10": 2.41, "r²SCAN": 2.42, "rev-vdW-DF2": 2.33, "PBE0-D3(BJ)": 2.49}], "agreement": {"margin": 0.1, "all methods": {"on_each_member's_sign": {"agree": 7, "disagree": 0}, "on_each_pair's_order": {"agree": 20, "disagree": 0, "too_close_to_tell": 1}}, "r²SCAN against r²SCAN+rVV10": {"on_each_member's_sign": {"agree": 7, "disagree": 0}, "on_each_pair's_order": {"agree": 20, "disagree": 0, "too_close_to_tell": 1}, "mean_difference": 0.00857, "mean_absolute_difference_as_percent_of_the_mean_size": 0.5, "mean_absolute_difference_in_changes_between_members_as_percent_of_their_mean_size": 2.5}, "rev-vdW-DF2 against r²SCAN+rVV10": {"on_each_member's_sign": {"agree": 7, "disagree": 0}, "on_each_pair's_order": {"agree": 20, "disagree": 0, "too_close_to_tell": 1}, "mean_difference": -0.0614, "mean_absolute_difference_as_percent_of_the_mean_size": 3.0, "mean_absolute_difference_in_changes_between_members_as_percent_of_their_mean_size": 10.2}, "PBE0-D3(BJ) against r²SCAN+rVV10": {"on_each_member's_sign": {"agree": 7, "disagree": 0}, "on_each_pair's_order": {"agree": 20, "disagree": 0, "too_close_to_tell": 1}, "mean_difference": 0.0257, "mean_absolute_difference_as_percent_of_the_mean_size": 1.8, "mean_absolute_difference_in_changes_between_members_as_percent_of_their_mean_size": 9.3}}}, {"quantity": "a typical energy of reaction, in eV", "methods_and_checks": ["Plane-wave PAW DFT in VASP 6.6.1, at Γ, in periodic amorphous cells with no surface, which a learned potential quenched or annealed and DFT relaxed. The learned potential PET-MAD searched the bonds, and r²SCAN+rVV10 repeated a few. The other methods are single points at its structures. A molecule H–Y splits across a bond M–X, to give M–Y and X–H. It reacts, with no second one to help it, and energies have no zero-point term. A top is a path's highest saddle, and its barrier counts from the lowest minimum found before it, inside the film. A lowest value is among the few bonds that DFT repeated, and a typical one is a mean over about three near the potential's median. Energies over the free gas include the strain of making room in a cell of fixed volume, which a surface would spare, and which can outweigh the bonds' own energies in a dense film or for a large molecule. At a metal, Y usually ends among several cations, of which M is only one and needn't be the nearest, so a film's different bonds can give much the same products. In a silicate X may have no second Si, so that the reaction there cuts no bridge between two Si. These reactions missed our thin check against measurements: the lowest energies of reaction were about 1.1 eV (530%) too low, the measured ones lay between our lowest and typical ones, and one of three orders was wrong. In small molecules all four functionals put such tops about 0.2 eV (15%) under CCSD(T)'s, so their agreement doesn't bound the error. A typical value is also unsure by about 0.2 eV (11 to 27%), from the choice of bonds. In films with a metal, a harder search moved values by up to 0.4 eV (about half their size), and a large molecule's typical ones by far more."], "members": [{"member": "amorphous SiBCN with 8% H", "note": "It's over 3 bonds. The potential found a path of this reaction's own at only 4 of 24 random bonds. M and X stay bonded at 2 of them.", "r²SCAN+rVV10": 1.66, "r²SCAN": 1.89, "rev-vdW-DF2": 1.7, "PBE0-D3(BJ)": 1.66}, {"member": "amorphous SiOCN with 11% H", "note": "It's over 3 bonds.", "r²SCAN+rVV10": -0.16, "r²SCAN": 0.04, "rev-vdW-DF2": 0.05, "PBE0-D3(BJ)": -0.1}, {"member": "amorphous silicon oxycarbide with 9% C and no H", "note": "It's over 3 bonds.", "r²SCAN+rVV10": 0.58, "r²SCAN": 0.81, "rev-vdW-DF2": 0.72, "PBE0-D3(BJ)": 0.74}, {"member": "hydrogenated amorphous silicon carbide (SiC:H) with 42% H", "note": "It's over 3 bonds.", "r²SCAN+rVV10": 0.6, "r²SCAN": 0.81, "rev-vdW-DF2": 0.72, "PBE0-D3(BJ)": 0.73}, {"member": "hydrogenated amorphous silicon carbonitride (SiCN:H) with 21% H", "note": "It's over 3 bonds. The potential found a path of this reaction's own at only 9 of 24 random bonds.", "r²SCAN+rVV10": -0.8, "r²SCAN": -0.61, "rev-vdW-DF2": -0.51, "PBE0-D3(BJ)": -0.88}, {"member": "hydrogenated amorphous silicon carbonitride (SiCN:H) with 39% H", "note": "It's over 3 bonds.", "r²SCAN+rVV10": 0.53, "r²SCAN": 0.73, "rev-vdW-DF2": 0.63, "PBE0-D3(BJ)": 0.6}, {"member": "organosilicate glass (SiCOH) with CH₂ as a quarter of its bridges", "note": "It's over 3 bonds.", "r²SCAN+rVV10": -0.34, "r²SCAN": -0.16, "rev-vdW-DF2": -0.24, "PBE0-D3(BJ)": -0.2}], "agreement": {"margin": 0.1, "all methods": {"on_each_member's_sign": {"agree": 6, "disagree": 0, "too_close_to_tell": 1}, "on_each_pair's_order": {"agree": 17, "disagree": 0, "too_close_to_tell": 4}}, "r²SCAN against r²SCAN+rVV10": {"on_each_member's_sign": {"agree": 6, "disagree": 0, "too_close_to_tell": 1}, "on_each_pair's_order": {"agree": 18, "disagree": 0, "too_close_to_tell": 3}, "mean_difference": 0.206, "mean_absolute_difference_as_percent_of_the_mean_size": 30.8, "mean_absolute_difference_in_changes_between_members_as_percent_of_their_mean_size": 2.4}, "rev-vdW-DF2 against r²SCAN+rVV10": {"on_each_member's_sign": {"agree": 6, "disagree": 0, "too_close_to_tell": 1}, "on_each_pair's_order": {"agree": 18, "disagree": 0, "too_close_to_tell": 3}, "mean_difference": 0.143, "mean_absolute_difference_as_percent_of_the_mean_size": 21.4, "mean_absolute_difference_in_changes_between_members_as_percent_of_their_mean_size": 10.1}, "PBE0-D3(BJ) against r²SCAN+rVV10": {"on_each_member's_sign": {"agree": 6, "disagree": 0, "too_close_to_tell": 1}, "on_each_pair's_order": {"agree": 17, "disagree": 0, "too_close_to_tell": 4}, "mean_difference": 0.0686, "mean_absolute_difference_as_percent_of_the_mean_size": 13.7, "mean_absolute_difference_in_changes_between_members_as_percent_of_their_mean_size": 10.7}}}]}